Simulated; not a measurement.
{"molecule": "InH2Br", "what": "The cross section and rate for the ionisation of bromodihydridoindium by electrons, with its polarisability, in the gas", "formula": "H2BrIn", "about": "Each species is calculated as one molecule in vacuum, in its lowest form found. Molecules are chosen to fill series, and some have never been made.", "series": ["The ions of MH2Br, in the gas", "The ions of InBrX2, in the gas", "The ions of InH2X, in the gas", "The ions of InHₙBr, in the gas", "The ions of InH₃₋ₙBrₙ, in the gas"], "method": {"structure": "The lowest form found of the neutral, a singlet, from starts that the learned potential OrbMol-v2 proposed. It was relaxed in ωB97X-D3(BJ), in PySCF.", "cross_section": "The binary-encounter-Bethe (BEB) model of Kim and Rudd (Phys. Rev. A 50, 3954), a formula with no fitted constant, on the binding and kinetic energies of Hartree–Fock orbitals from PySCF 2.15.1. Those are in def2-TZVP. The level with the largest share (95%) of the orbital that ωB97X-D3(BJ)'s ion lacks is moved to ωB97M-V's vertical ionisation energy, as is any that lies above that, and the others keep Hartree–Fock's energies, which are often too deep. The rates depend strongly on those levels, so they're rougher than the peak. It's the total over all the ions that a collision gives, but leaves out excitation followed by autoionisation. Orbitals of like energies are listed together. Atoms beyond Ne have that basis uncontracted, and SBKJC core potentials, after Huo and Kim (Chem. Phys. Lett. 319, 576). Ionisation from those cores is left out.", "on_G₀W₀'s_levels": "The same sum, on ωB97X-D3(BJ)'s orbitals in that basis, with their binding energies from PySCF's G₀W₀ (density-fitted, by analytic continuation), and with no level moved. Each estimates a band of the photoelectron spectrum, without spin–orbit coupling, though beyond about 20 eV a real band often breaks up into satellites. Levels that DFT puts deeper than 40 eV only keep DFT's energies, and are marked so. A level's make-up is Löwdin's, in the free atoms' orbitals.", "dipole_and_polarisability": "ωB97M-V without its VV10 term, in PySCF, with all electrons in x2c-TZVPPall and diffuse functions. The polarisability is the electronic part alone, from the dipole in small static fields."}, "checks_against_measurements": ["On 13 measured peak cross sections of main-group molecules (etchants, CO2 and halides of Si, Ga, Ge and Sn), BEB on Hartree–Fock's levels is off by a mean of 1.54 Å² (20.6%), and it misses the limits that were set beforehand (20% in values, 50% in their differences, and 85% of those with the right sign). Its mean signed error is -9.8%, and its largest is 3.71 Å². Its differences between related molecules are 38% off, and 10 of the 11 that are clearly not zero have the right sign. On those 13, BEB on G₀W₀'s levels is off by 22.7%, and misses the limits too. On 7 more (alcohols, oxides of nitrogen and C2H2), which are too few to judge, the two are off by 12.5% and 20.6%, or 16.1% and 19.5% with a rough value for SiMe4.", "The rates, and the cross sections away from the peak, aren't checked.", "On 240 measured photoelectron bands up to 20 eV, of 50 small closed-shell molecules with no metal (matched in order), G₀W₀ is off by a mean of 0.24 eV (1.6%) and at most 1.0 eV, which passes the limit of 3% that was set beforehand. On 58 measured first bands of closed shells, many with heavy atoms, G₀W₀ is off by a mean of 0.15 eV (1.3%) and at most 0.5 eV, which passes the limit of 3% that was set beforehand. Radicals' aren't checked.", "On 16 measured polarisabilities (of hydrides, halides, three metallocenes and OsO4), ωB97M-V is off by a mean of 0.31 Å³ (3.6%), which passes the limit of 6% that was set beforehand, as do its trends. It had no case like this one, so this counts as unchecked."], "vertical_ionisation_energy_eV": {"ωB97M-V": 10.14, "PBE0-D3(BJ)": 9.99, "r²SCAN-D4": 9.9, "B2GP-PLYP-D3(BJ)": 10.15, "CCSD(T)": 10.21}, "Hartree–Fock_orbitals_[binding_eV,kinetic_eV,electrons]": [[10.6, 19.5, 2, "moved to the ionisation energy"], [11.0, 17.4, 2], [11.6, 20.8, 2], [12.3, 16.6, 2], [15.5, 16.9, 2], [26.8, 32.3, 2], [28.9, 121.1, 8], [29.3, 105.5, 2], [98.3, 89.6, 6], [145.6, 59.7, 2]], "BEB_cross_section_Å²": {"12 eV": 0.496, "15 eV": 2.03, "20 eV": 4.3, "30 eV": 6.83, "50 eV": 8.7, "70 eV": 8.91, "100 eV": 8.46, "200 eV": 6.61, "500 eV": 3.91, "1000 eV": 2.4}, "its_peak": {"eV": 65, "Å²": 8.92}, "BEB_rate_coefficient_for_Maxwellian_electrons_m³_per_s": {"kT = 2 eV": {"value": 3e-16, "with_the_methods'_highest_and_lowest_ionisation_energies": [2.9e-16, 3.2e-16]}, "kT = 3 eV": {"value": 2.5e-15, "with_the_methods'_highest_and_lowest_ionisation_energies": [2.4e-15, 2.6e-15]}, "kT = 5 eV": {"value": 1.5e-14, "with_the_methods'_highest_and_lowest_ionisation_energies": [1.5e-14, 1.6e-14]}, "kT = 10 eV": {"value": 7.2e-14, "with_the_methods'_highest_and_lowest_ionisation_energies": [7.1e-14, 7.3e-14]}}, "on_G₀W₀'s_levels": {"G₀W₀_levels_[binding_eV,kinetic_eV,electrons,make-up]": [[10.2, 20.1, 2, "81% Br 4p"], [10.6, 17.7, 2, "94% Br 4p"], [11.2, 21.5, 2, "69% Br 4p"], [11.8, 17.2, 2, "52% H 1s, 27% In 5p"], [14.9, 18.0, 2, "48% In 5s, 32% H 1s"], [23.3, 55.5, 2, "56% Br 4s, 35% In 4d"], [25.4, 80.6, 2, "65% In 4d, 30% Br 4s"], [25.4, 119.7, 8, "98% In 4d"], [86.0, 89.9, 6, "100% In 4p", "DFT's"], [129.2, 60.5, 2, "99% In 4s", "DFT's"]], "BEB_cross_section_Å²": {"12 eV": 0.633, "15 eV": 2.28, "20 eV": 4.65, "30 eV": 7.38, "50 eV": 9.35, "70 eV": 9.55, "100 eV": 9.08, "200 eV": 7.11, "500 eV": 4.22, "1000 eV": 2.58}, "its_peak": {"eV": 64, "Å²": 9.57}, "BEB_rate_coefficient_for_Maxwellian_electrons_m³_per_s": {"kT = 2 eV": 3.5e-16, "kT = 3 eV": 2.8e-15, "kT = 5 eV": 1.7e-14, "kT = 10 eV": 7.7e-14}, "agreement": "Its first level, at 10.22 eV, is within 1% of ωB97M-V's vertical ionisation energy without its spin–orbit shift. Its peak is 7% above that on Hartree–Fock's levels, and its rate at kT = 3 eV is 12% above theirs."}, "in_ωB97M-V": {"dipole_moment_D": 2.58, "mean_polarisability_Å³": 8.95}, "atoms_in_ωB97X-D3(BJ)_Å": "In 0.000 0.000 0.000; H -1.236 -0.538 -1.038; H 1.649 -0.398 0.134; Br -0.746 1.689 1.631", "run_times": ["ωB97X-D3(BJ) relaxations of a neutral species, with its vibrations, and its single points in four functionals and with spin–orbit coupling, and its ions at that structure, its Hartree–Fock orbitals and its dipole in small fields, in PySCF (4 atoms): 118 s on 4 vCPUs (AMD EPYC).", "ωB97X-D3(BJ) single points of a neutral and its cation, with the neutral's Hartree–Fock orbitals and G0W0 levels, in PySCF (4 atoms): 34 s on 4 vCPUs (AMD EPYC)."]}